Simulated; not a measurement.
{"formula": "C12N2Br2F8", "space_group": "P2_1/c", "property": "band gap", "method": {"name": "HSE06, without phonons or spin–orbit coupling, but for the values that name the coupling", "program": "dft", "known_error": ""}, "notes": ["Coordinates of k are in the reciprocal axes of the conventional cell."], "structure": {"cell": {"a": 10.051, "b": 7.543, "c": 8.601, "beta": 106.94}, "sites": [["C", "4e", 0.1179, 0.0269, 0.1944], ["C", "4e", 0.1593, 0.64, 0.7655], ["C", "4e", 0.1751, 0.176, 0.2882], ["C", "4e", 0.2513, 0.6544, 0.9198], ["C", "4e", 0.2686, 0.1611, 0.4409], ["C", "4e", 0.3081, 0.5046, 0.0088], ["N", "4e", 0.0271, 0.0663, 0.0428], ["Br", "4e", 0.4369, 0.5265, 0.2132], ["F", "4e", 0.1117, 0.7104, 0.188], ["F", "4e", 0.1389, 0.1625, 0.7295], ["F", "4e", 0.286, 0.6848, 0.4826], ["F", "4e", 0.3209, 0.192, 0.0219]], "relaxed_in": "r²SCAN+rVV10", "starting_structure": "a measured one from the Crystallography Open Database"}, "values": {"band_gap_eV": 2.83, "gap_type": "indirect", "valence_top_at": "zone-boundary point k = (0.5, 0, 0)", "conduction_bottom_at": "Γ", "least_direct_gap_eV": 2.9, "least_direct_gap_at": "zone-boundary point k = (0.5, 0, 0)", "band_gap_with_spin_orbit_eV": 2.83}, "ground_state": {"method": "r²SCAN+rVV10", "program": "dft", "energy_above_hull_meV_per_atom": 355, "band_gap_eV": 2.03, "magnetic_order": "none"}, "notes_on_the_results": {"notes": ["Spin–orbit coupling doesn't change the gap in r²SCAN on this structure, and so is taken not to change HSE06's."]}, "run_times": {"this_property": ["HSE06 single point with band energies (48 atoms, 18 k-points, bands at 7 k-points): 34 s on 32 vCPUs (Intel Xeon).", "r²SCAN single point, 2 runs (48 atoms): 9 s (72 k-points) and 13 s (18 k-points) on 16 vCPUs.", "r²SCAN single point with band energies, 2 runs (48 atoms, 18 k-points): 15 s (bands at 18 k-points) and 39 s (bands at 69 k-points) on 16 vCPUs (Intel Xeon).", "r²SCAN+SOC single point with band energies (48 atoms, 18 k-points, with a search for the band edges over many further k-points): 33 s on 16 vCPUs (Intel Xeon).", "Together these used 47 vCPU-minutes.", "Of these, the runs added for a study of the band edges with spin–orbit coupling (methods run: r²SCAN, r²SCAN+SOC) used 29 vCPU-minutes.", "A calculation may also rest on runs that weren't added for it."]}}